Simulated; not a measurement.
{"formula": "CaAu7Ga2Sn2", "space_group": "Cmmm", "property": "electric field gradients and quadrupole couplings", "method": {"name": "r²SCAN", "program": "dft", "known_error": "These runs use's own PAW data, which differ from the ground state's."}, "notes": ["The gradients are for atoms at rest. Vzz is the tensor's principal value of largest size. A coupling is the size of eQVzz/h, for the isotope's tabulated quadrupole moment Q (Stone, IAEA, INDC(NDS)-0833, 2021). A site's number counts its element's sites in the structure's order.", "Spin–orbit coupling is left out, which can move the gradients at and beside Au and Sn. In our tests it moved some heavy elements' by next to nothing, and Bi's in Bi₂Se₃ by over half."], "caution": "Some of these results are doubtful; see the notes after them.", "structure": {"cell": {"a": 6.408, "b": 7.181, "c": 10.51}, "sites": [["Ca", "2a", 0, 0, 0], ["Au", "2b", 0.5, 0, 0], ["Au", "4j", 0, 0.3096, 0.5], ["Au", "8m", 0.25, 0.25, 0.1731], ["Ga", "4l", 0, 0.5, 0.2798], ["Sn", "4k", 0, 0, 0.3434]], "relaxed_in": "r²SCAN", "starting_structure": "a calculated one from the Alexandria database"}, "values": {"sites": {"Ca": {"Vzz_1e21_V_per_m2": 1.22, "asymmetry": 0.79, "isotope": "43Ca", "quadrupole_coupling_size_MHz": 1.2, "highest_NQR_line_MHz": 0.241}, "Au1": {"Vzz_1e21_V_per_m2": -4.96, "asymmetry": 0.65, "Vzz_axis": "along b", "isotope": "197Au", "quadrupole_coupling_size_MHz": 65.6, "highest_NQR_line_MHz": 35.0}, "Au2": {"Vzz_1e21_V_per_m2": -23.4, "asymmetry": 0.52, "Vzz_axis": "along b (towards a neighbouring Au)", "isotope": "197Au", "quadrupole_coupling_size_MHz": 310, "highest_NQR_line_MHz": 162}, "Au3": {"Vzz_1e21_V_per_m2": -11.2, "asymmetry": 0.44, "Vzz_axis": "at 26° to its shortest bond (to Ga)", "isotope": "197Au", "quadrupole_coupling_size_MHz": 148, "highest_NQR_line_MHz": 76.2}, "Ga": {"Vzz_1e21_V_per_m2": -2.16, "asymmetry": 0.26, "isotope": "69Ga", "quadrupole_coupling_size_MHz": 8.94, "highest_NQR_line_MHz": 4.52}, "Sn": {"Vzz_1e21_V_per_m2": 14.7, "asymmetry": 0.73}}}, "ground_state": {"method": "r²SCAN", "program": "dft", "energy_above_hull_meV_per_atom": 122, "magnetic_order": "none"}, "notes_on_the_results": {"notes": ["At Au1, a coarser mesh of k-points changes the gradient by 7%.", "By Löwdin's projections in the DFT code, Au1's d orbitals hold 9.72 electrons, and dxy + dx²−y² − (dxz + dyz)/2 − dz² is −0.02, with z along the axis of Vzz; Au2's d orbitals hold 9.67 electrons, and dxy + dx²−y² − (dxz + dyz)/2 − dz² is +0.08, with z along the axis of Vzz; Au3's d orbitals hold 9.67 electrons, and dxy + dx²−y² − (dxz + dyz)/2 − dz² is +0.05, with z along the axis of Vzz. These counts move charge from anions to cations, so they compare only between sites with like neighbours, and to about 0.03 electron. A positive imbalance makes Vzz more positive, but uneven p orbitals, which aren't counted, often outweigh it.", "The gradient at Au1, Au2 and Au3 is less sure than the known error says. Those of linear gold(I) were 11 to 38% too small, and those of square-planar gold(III) up to 1.9 mm/s off, most of all where the measured one is near zero.", "At Ca, Ga and Sn, a coarser mesh of k-points may change the gradient by up to a quarter, or by 0.04 × 10²¹ V/m² where it is small.", "The remaining notes are on the crystal's structure and ground state.", "The crystal's relaxation began in space group C2/m with 12 atoms in the primitive cell, and ended within 0.03 Å of the higher symmetry of space group Cmmm.", "Started from a learned potential's guess instead, DFT relaxes the crystal into another form, with space group C2/m and 20.81 Å³ per atom, which is 18 meV per atom lower, and which the energy above the hull doesn't count."]}, "run_times": {"this_property": ["r²SCAN single point with electric field gradients (12 atoms, 800 k-points): 55 s on 16 vCPUs (Intel Xeon).", "r²SCAN single point with electric field gradients on a coarser k-mesh as a check (12 atoms, 384 k-points): 50 s on 4 vCPUs (Intel Xeon).", "r²SCAN single point (12 atoms, 384 k-points): 45 s on 16 vCPUs (Intel Xeon).", "Together these used 30 vCPU-minutes."]}}